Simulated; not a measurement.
{"formula": "Nb4AuC2Se", "space_group": "P-6m2", "property": "Bader charges", "method": {"name": "r²SCAN, with Bader's analysis of the density", "program": "our DFT code", "known_error": "In our tests on over 100 crystals, our DFT code's and VASP's mean charges of an element differed by 0.01 e in the median, and by about 0.3 e at most, in perchlorates, where our DFT code's match a calculation with all the electrons."}, "notes": ["Sites are numbered by element in the order of the structure's list, and are given only where an element's atoms differ by 0.05 e or more.", "A Bader charge is not an oxidation state: in a salt it's usually smaller, and in an alloy it also counts how the atoms share the space.", "Our own script averages the atoms' charges, and gives any maximum of the density on a bond between two like atoms of a non-metal or metalloid to those atoms.", "Electrons between the atoms, as in an electride, count as an atom's unless the density has a maximum there.", "The values leave out spin–orbit coupling."], "values": {"mean_charges_e": {"Nb": 1.5, "Au": -1.11, "C": -1.9, "Se": -1.1}, "charges_of_unlike_sites_e": {"Nb1": 1.47, "Nb2": 1.54}, "mean_basin_volumes_Å3": {"Nb": 12.8, "Au": 23.9, "C": 11.7, "Se": 20.6}}, "structure": {"cell": {"a": 3.288, "c": 12.697}, "sites": [["Nb", "2g", 0, 0, 0.3487], ["Nb", "2h", "1/3", "2/3", 0.1724], ["Au", "1a", 0, 0, 0], ["C", "2i", "2/3", "1/3", 0.2576], ["Se", "1d", "1/3", "2/3", 0.5]], "relaxed_in": "r²SCAN", "starting_structure": "a calculated one from the Open Quantum Materials Database"}, "ground_state": {"method": "r²SCAN", "program": "our DFT code", "energy_above_hull_meV_per_atom": 39, "magnetic_order": "none"}, "run_times": {"this_property": ["Our DFT code, r²SCAN single point with Bader charges (8 atoms, 900 k-points): 33 s on 4 vCPUs (Intel Xeon)."]}}